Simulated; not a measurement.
{"formula": "NiIr3", "space_group": "Cmmm", "property": "Bader charges", "method": {"name": "r²SCAN, with Bader's analysis of the density", "program": "our DFT code", "known_error": "In our tests on over 100 crystals, our DFT code's and VASP's mean charges of an element differed by 0.01 e in the median, and by about 0.3 e at most, in perchlorates, where our DFT code's match a calculation with all the electrons."}, "notes": ["Sites are numbered by element in the order of the structure's list, and are given only where an element's atoms differ by 0.05 e or more.", "A Bader charge is not an oxidation state: in a salt it's usually smaller, and in an alloy it also counts how the atoms share the space.", "Our own script averages the atoms' charges, and gives any maximum of the density on a bond between two like atoms of a non-metal or metalloid to those atoms.", "Electrons between the atoms, as in an electride, count as an atom's unless the density has a maximum there.", "The values leave out spin–orbit coupling.", "The remaining notes are on the crystal's structure and ground state.", "r²SCAN can give a metal moments that are too large, or that the real one lacks, and can choose the wrong order."], "structure": {"cell": {"a": 5.33, "b": 7.597, "c": 2.683}, "sites": [["Ni", "2a", 0, 0, 0], ["Ir", "2b", 0.5, 0, 0], ["Ir", "4f", 0.25, 0.25, 0.5]], "relaxed_in": "r²SCAN", "starting_structure": "a calculated one from the Alexandria database"}, "values": {"mean_charges_e": {"Ni": 0.43, "Ir": -0.14}, "charges_of_unlike_sites_e": {"Ir1": -0.1, "Ir2": -0.16}, "mean_basin_volumes_Å3": {"Ni": 9.8, "Ir": 14.9}}, "ground_state": {"method": "r²SCAN", "program": "our DFT code", "energy_above_hull_meV_per_atom": 51, "magnetic_order": "ferromagnetic"}, "notes_on_the_results": {"notes": ["The remaining notes are on the crystal's structure and ground state.", "Another structure of this formula, one from the Materials Project in space group I4/mmm, lies 32 meV per atom below the crystal."]}, "run_times": {"this_property": ["Our DFT code, r²SCAN single point with Bader charges (4 atoms, 3,920 k-points, spin-polarised): 45 s on 16 vCPUs (Intel Xeon)."]}}